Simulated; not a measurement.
{"formula": "Ru2Rh6Pt", "space_group": "C2/m", "property": "Mössbauer parameters", "of": {"nucleus": "99Ru"}, "method": {"name": "r²SCAN", "program": "dft", "known_error": "In our tests its isomer shifts missed 11 measured ones by 0.06 mm/s on average, of a range of 1.9."}, "notes": ["The parameters are for atoms at rest. Velocities are for the γ ray of 89.4 keV. The coupling is eQVzz, for the excited level's tabulated quadrupole moment Q of +231 mb (Stone, IAEA, INDC(NDS)-0833, 2021).", "The isomer shift is against Ru metal, from the density at the nucleus by a straight line that is fitted to the measured shifts of 11 sites. Four of those are complex ions, which we calculated in salts of our own choice. We haven't compared this nucleus's calculated couplings with measured ones.", "Spin–orbit coupling is left out, which can move the gradients at and beside Pt. In our tests it moved some heavy elements' by next to nothing, and Bi's in Bi₂Se₃ by over half.", "Where the asymmetry is near 1, the signs and Vzz's axis say little."], "values": {"sites": {"Ru": {"isomer_shift_mm_per_s": -0.13, "quadrupole_coupling_mm_per_s": 0.04, "Vzz_1e21_V_per_m2": 0.49, "asymmetry": 0.85, "Vzz_axis": "towards a neighbouring Rh"}}}, "structure": {"cell": {"a": 8.535, "b": 3.805, "c": 8.081, "beta": 108.47}, "sites": [["Ru", "4i", 0.3294, 0, 0.7731], ["Rh", "4i", 0.0012, 0, 0.6668], ["Rh", "4i", 0.3303, 0, 0.4459], ["Rh", "4i", 0.3327, 0, 0.1118], ["Pt", "2a", 0, 0, 0]], "relaxed_in": "r²SCAN", "starting_structure": "a calculated one from the Alexandria database"}, "ground_state": {"method": "r²SCAN", "program": "dft", "energy_above_hull_meV_per_atom": 23, "magnetic_order": "none"}, "notes_on_the_results": {"notes": ["By Löwdin's projections, Ru's d orbitals hold 7.18 electrons, and dxy + dx²−y² − (dxz + dyz)/2 − dz² is +0.02, with z along the axis of Vzz. These counts move charge from anions to cations, so they compare only between sites with like neighbours, and to about 0.03 electron. A positive imbalance makes Vzz more positive, but uneven p orbitals, which aren't counted, often outweigh it."]}, "run_times": {"this_property": ["r²SCAN single point with electric field gradients, 2 runs (9 atoms): 28 s (1,701 k-points) and 70 s (3,456 k-points) on 16 vCPUs.", "r²SCAN single point (9 atoms, 735 k-points): 26 s on 16 vCPUs (AMD EPYC).", "Together these used 33 vCPU-minutes."]}}